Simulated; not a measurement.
{"formula": "Ce3EuO4Cl4", "space_group": "Pmm2", "property": "Mössbauer parameters", "of": {"nucleus": "151Eu"}, "method": {"name": "r²SCAN", "program": "dft", "known_error": "In our tests its isomer shifts missed 26 measured ones by 1.3 mm/s on average, of a range of 14."}, "notes": ["The parameters are for atoms at rest. Velocities are for the γ ray of 21.54 keV. They are calculated without the U, on the structure and in the magnetic order that r²SCAN+U gave. The coupling is eQVzz, for the ground level's tabulated quadrupole moment Q of +903 mb (Stone, IAEA, INDC(NDS)-0833, 2021).", "The isomer shift is against EuF₃, from the density at the nucleus by a straight line that is fitted to the measured shifts of 26 sites. It spreads the shifts of Eu(II) about half as widely again as they are measured. For Eu(III) it has held only in oxides and a fluoride. Beside Cl and Br, r²SCAN left that ion partly divalent, and its shift 4 mm/s too low. We haven't compared this nucleus's calculated couplings with measured ones.", "Spin–orbit coupling is left out, which can move the gradients at and beside Ce and Eu. In our tests it moved some heavy elements' by next to nothing, and Bi's in Bi₂Se₃ by over half.", "The gradients are those of the magnetic state, whose order, uneven filling of the orbitals or slight distortion can give a site a gradient or an asymmetry that the structure's symmetry forbids.", "In a metal, Eu that is really trivalent or of intermediate valence can come out too nearly divalent, with a shift that is several mm/s too low.", "The remaining notes are on the crystal's structure and ground state.", "r²SCAN puts Eu's filled 4f levels too high, which narrows the gap of a compound of divalent Eu or closes it, and its volume can be 5% too small. It also binds trivalent Eu too weakly, by about 0.6 eV for each Eu atom beyond its usual error, in our test against measurement.", "r²SCAN+U can choose the wrong magnetic order, or give one to a crystal that really has none."], "caution": "The crystal's structure or ground state is in some doubt; see the notes after the results.", "values": {"sites": {"Eu": {"isomer_shift_mm_per_s": -7.0, "quadrupole_coupling_mm_per_s": null}}}, "structure": {"cell": {"a": 4.049, "b": 8.072, "c": 6.876}, "sites": [["Ce", "1a", 0, 0, 0], ["Ce", "2h", 0.5, 0.2534, 0.3446], ["Eu", "1b", 0, 0.5, 0.9956], ["O", "1c", 0.5, 0, 0.172], ["O", "1d", 0.5, 0.5, 0.1806], ["O", "2g", 0, 0.2453, 0.1776], ["Cl", "1a", 0, 0, 0.5435], ["Cl", "1b", 0, 0.5, 0.5445], ["Cl", "2h", 0.5, 0.2499, 0.8076]], "relaxed_in": "r²SCAN+U (U = 1 eV on Ce)", "starting_structure": "a calculated one, made by putting other elements into a structure from the Materials Project or the Crystallography Open Database and relaxing it with the learned potential PET-OMat"}, "ground_state": {"method": "r²SCAN+U", "program": "dft", "energy_above_hull_meV_per_atom": 0, "magnetic_order": "ferromagnetic"}, "notes_on_the_results": {"notes": ["At Eu the calculation gives a quadrupole coupling eQVzz of +7.21 mm/s, from Vzz = +5.74 along c and η = 0.08, with Vzz in 10²¹ V/m².", "No quadrupole coupling is given as a value, since the f shell isn't half full, and this calculation can't be relied on for which of its orbitals are filled.", "No hyperfine field is given, since in our tests at Eu and Gd its contact part was 3 to 8 times the whole measured field.", "The remaining notes are on the crystal's structure and ground state.", "Its Eu has a moment of about 6 μB, which marks it as trivalent, or nearly so. The real trivalent ion has no moment in its ground state, since its orbital moment, which is left out here, cancels its spin. r²SCAN+U also puts its one empty majority-spin 4f level at or just above the Fermi level, which closes any real gap or makes it far too narrow.", "The electrons with a U may settle in several states, and this is the lowest that a search found in this cell.", "The ground state's Fermi level lies less than 0.1 eV below a gap of about 1.2 eV, with 1 hole between them for every 12 atoms.", "The crystal comes out as a metal with its U, which suits insulators: a U favours moments, and an order of charges or orbitals that would open a gap can be missed."]}, "run_times": {"this_property": ["r²SCAN single point (12 atoms, 54 k-points, spin-polarised): 98 s on 4 vCPUs (AMD EPYC).", "r²SCAN single point (12 atoms, 360 k-points, spin-polarised): 4.1 min on 16 vCPUs (Intel Xeon).", "r²SCAN single point with electric field gradients, 2 runs (12 atoms, spin-polarised): 3.7 min (360 k-points) and 4.2 min (840 k-points) on 16 vCPUs.", "Together these used 3.3 vCPU-hours."]}}